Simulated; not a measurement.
{"material": "amorphous Al₀.₈Sn₀.₂O₁.₆ on GaN", "family": "amorphous insulators on GaN and silicon carbide", "design": {"channel": "GaN", "host": "Al", "guest": "Sn", "share": 0.2, "nitrogen": 0}, "what": "one periodic stack of amorphous Al₀.₈Sn₀.₂O₁.₆ and GaN(0001), with two interfaces", "formula": "Al40Ga120Sn10H18N120O89", "method": "Quenched from the melt with the learned potential PET-MAD, and partly relaxed in r²SCAN with the channel's inner planes held. The barriers use this stack's line-up, HSE06 edges for the channel, and dielectric-dependent PBE0 edges for the vibrating glass. The channel is two mirrored halves, whose backs are capped with hydrogen and face each other across a gap.", "check_against_measurements": {"summary": "Barriers for holes were compared with 18 photoemission values from three groups, mostly of simple oxides on GaN. A change of insulator within one group's values was 0.63 eV off, against 1.03 eV for predicting no change, but among the metal oxides alone it was hardly better than predicting no change. Barriers for electrons failed the same check (1.6 eV off, no better than no change), and oxynitrides, the interface's own dipole and the other properties are unchecked.", "properties": {"barrier for holes": {"bar": "missed, with an error in a change of 0.63 eV, where 0.5 was allowed and predicting no change gives 1.03", "least_change_taken_as_resolved": "0.65 eV"}}, "failed": {"barrier for electrons": "an error in a change of 1.63 eV, against a bar of 0.50 and 1.60 for predicting no change"}}, "known_limit": "Against 12 measured cases on GaN and SiC, ten of this method's conduction edges were within about 0.8 eV, as often high as low. MgO's was about 3 eV too low, and that of an oxide of Al and Ti 1.5 eV too high. So a change in the barrier for electrons between insulators was no better than predicting none.", "caveats": ["By our own rule, a cell is partly crystallised if its cations' strongest Bragg peak is over half a perfect crystal's. Glassy ones have 0.15 to 0.4 of it, and some lie between.", "The hybrid's gaps of these glasses can miss those of real films by about 2 eV either way. Silica's is 9.9 eV against a measured 8.9 (Afanas'ev and Stesmans, 2000), and MgO's barriers on GaN are 2.3 eV for holes and 0.1 for electrons, against a measured 1.2 and 2.8 (Supardan and colleagues, 2019)."], "against_photoemission": "This very pair wasn't compared. In the check's Al₂O₃ on GaN, the insulator's conduction edge over the channel's valence edge is 0.13 eV above the median of 3 series of measurements (whose values span 0.8 eV), and the barrier for holes is within 0.1 eV of the median of 2 series of measurements (whose values span 0.8 eV). This design may miss by another amount.", "quench_ps": 14.1, "partly_crystallised": false, "strongest_bragg_peak_of_the_cations": 0.2, "barriers_ev": {"electrons": 0.875, "holes": 1.455}, "r2scan_gap_at_one_k_point_ev": 2.155, "largest_force_left_ev_angstrom": 0.093, "structure_from_learned_potential": {"lattice_angstrom": [[9.567, 5.524, 0.0], [-9.567, 5.524, 0.0], [0.0, 0.0, 45.687]], "sites_fractional": [["Ga", 0.0022, 0.4975, 0.6125], ["Ga", 0.1703, 0.8393, 0.6139], ["Ga", 0.0031, 0.9992, 0.6116], ["Ga", 0.1687, 0.3331, 0.6142], ["Ga", 0.3308, 0.6699, 0.617], ["Ga", 0.3355, 0.1729, 0.6116], ["Ga", 0.5029, 0.4998, 0.6127], ["Ga", 0.6709, 0.8325, 0.614], ["Ga", 0.5014, 0.9967, 0.6152], ["Ga", 0.6596, 0.3224, 0.6162], ["Ga", 0.8398, 0.6635, 0.6125], ["Ga", 0.8354, 0.1612, 0.6164], ["N", 0.1675, 0.67, 0.5999], ["N", 0.3384, 0.0048, 0.5999], ["N", 0.1659, 0.168, 0.5983], ["N", 0.3359, 0.505, 0.6009], ["N", 0.5008, 0.8294, 0.6013], ["N", 0.5034, 0.3357, 0.5987], ["N", 0.6718, 0.6656, 0.6002], ["N", 0.8347, 0.9972, 0.5995], ["N", 0.6693, 0.1612, 0.6008], ["N", 0.8301, 0.4909, 0.6008], ["N", 0.0019, 0.8313, 0.599], ["N", 0.0002, 0.329, 0.6003], ["Ga", 0.1674, 0.6675, 0.5575], ["Ga", 0.3344, 0.0006, 0.5574], ["Ga", 0.1665, 0.1674, 0.5565], ["Ga", 0.3335, 0.5014, 0.5579], ["Ga", 0.4996, 0.8324, 0.5581], ["Ga", 0.5012, 0.3338, 0.5568], ["Ga", 0.6673, 0.6667, 0.5573], ["Ga", 0.8332, 0.0002, 0.5572], ["Ga", 0.6672, 0.1658, 0.5582], ["Ga", 0.8321, 0.4977, 0.5576], ["Ga", 0.0006, 0.833, 0.5567], ["Ga", 0.9995, 0.3316, 0.5577], ["N", 0.0, 0.5, 0.5433], ["N", 0.1667, 0.8333, 0.5433], ["N", 0.0, 0.0, 0.5433], ["N", 0.1667, 0.3333, 0.5433], ["N", 0.3333, 0.6667, 0.5433], ["N", 0.3333, 0.1667, 0.5433], ["N", 0.5, 0.5, 0.5433], ["N", 0.6667, 0.8333, 0.5433], ["N", 0.5, 0.0, 0.5433], ["N", 0.6667, 0.3333, 0.5433], ["N", 0.8333, 0.6667, 0.5433], ["N", 0.8333, 0.1667, 0.5433], ["Ga", 0.0, 0.5, 0.5004], ["Ga", 0.1667, 0.8333, 0.5004], ["Ga", 0.0, 0.0, 0.5004], ["Ga", 0.1667, 0.3333, 0.5004], ["Ga", 0.3333, 0.6667, 0.5004], ["Ga", 0.3333, 0.1667, 0.5004], ["Ga", 0.5, 0.5, 0.5004], ["Ga", 0.6667, 0.8333, 0.5004], ["Ga", 0.5, 0.0, 0.5004], ["Ga", 0.6667, 0.3333, 0.5004], ["Ga", 0.8333, 0.6667, 0.5004], ["Ga", 0.8333, 0.1667, 0.5004], ["N", 0.1667, 0.6667, 0.4864], ["N", 0.3333, 1.0, 0.4864], ["N", 0.1667, 0.1667, 0.4864], ["N", 0.3333, 0.5, 0.4864], ["N", 0.5, 0.8333, 0.4864], ["N", 0.5, 0.3333, 0.4864], ["N", 0.6667, 0.6667, 0.4864], ["N", 0.8333, 1.0, 0.4864], ["N", 0.6667, 0.1667, 0.4864], ["N", 0.8333, 0.5, 0.4864], ["N", 0.0, 0.8333, 0.4864], ["N", 1.0, 0.3333, 0.4864], ["Ga", 0.1667, 0.6667, 0.4436], ["Ga", 0.3333, 1.0, 0.4436], ["Ga", 0.1667, 0.1667, 0.4436], ["Ga", 0.3333, 0.5, 0.4436], ["Ga", 0.5, 0.8333, 0.4436], ["Ga", 0.5, 0.3333, 0.4436], ["Ga", 0.6667, 0.6667, 0.4436], ["Ga", 0.8333, 1.0, 0.4436], ["Ga", 0.6667, 0.1667, 0.4436], ["Ga", 0.8333, 0.5, 0.4436], ["Ga", 0.0, 0.8333, 0.4436], ["Ga", 1.0, 0.3333, 0.4436], ["N", 0.0, 0.5, 0.4296], ["N", 0.1667, 0.8333, 0.4296], ["N", 0.0, 0.0, 0.4296], ["N", 0.1667, 0.3333, 0.4296], ["N", 0.3333, 0.6667, 0.4296], ["N", 0.3333, 0.1667, 0.4296], ["N", 0.5, 0.5, 0.4296], ["N", 0.6667, 0.8333, 0.4296], ["N", 0.5, 0.0, 0.4296], ["N", 0.6667, 0.3333, 0.4296], ["N", 0.8333, 0.6667, 0.4296], ["N", 0.8333, 0.1667, 0.4296], ["Ga", 0.0, 0.5, 0.3867], ["Ga", 0.1667, 0.8333, 0.3867], ["Ga", 0.0, 0.0, 0.3867], ["Ga", 0.1667, 0.3333, 0.3867], ["Ga", 0.3333, 0.6667, 0.3867], ["Ga", 0.3333, 0.1667, 0.3867], ["Ga", 0.5, 0.5, 0.3867], ["Ga", 0.6667, 0.8333, 0.3867], ["Ga", 0.5, 0.0, 0.3867], ["Ga", 0.6667, 0.3333, 0.3867], ["Ga", 0.8333, 0.6667, 0.3867], ["Ga", 0.8333, 0.1667, 0.3867], ["N", 0.1667, 0.6667, 0.3727], ["N", 0.3333, 1.0, 0.3727], ["N", 0.1667, 0.1667, 0.3727], ["N", 0.3333, 0.5, 0.3727], ["N", 0.5, 0.8333, 0.3727], ["N", 0.5, 0.3333, 0.3727], ["N", 0.6667, 0.6667, 0.3727], ["N", 0.8333, 1.0, 0.3727], ["N", 0.6667, 0.1667, 0.3727], ["N", 0.8333, 0.5, 0.3727], ["N", 0.0, 0.8333, 0.3727], ["N", 1.0, 0.3333, 0.3727], ["H", 0.3333, 1.0, 0.3504], ["H", 0.1667, 0.1667, 0.3504], ["H", 0.3333, 0.5, 0.3504], ["H", 0.5, 0.8333, 0.3504], ["H", 0.6667, 0.6667, 0.3504], ["H", 0.6667, 0.1667, 0.3504], ["H", 0.8333, 0.5, 0.3504], ["H", 0.0, 0.8333, 0.3504], ["H", 1.0, 0.3333, 0.3504], ["Ga", 0.9992, 0.4954, 0.9998], ["Ga", 0.1607, 0.8247, 0.0008], ["Ga", 0.9981, 0.9997, 0.0005], ["Ga", 0.1674, 0.3299, 0.0026], ["Ga", 0.3313, 0.6671, 0.0013], ["Ga", 0.3299, 0.1592, 0.9994], ["Ga", 0.495, 0.4988, 0.9991], ["Ga", 0.6642, 0.8369, 0.9998], ["Ga", 0.5026, 0.0074, 0.0009], ["Ga", 0.6688, 0.3352, 0.9985], ["Ga", 0.8255, 0.664, 0.0009], ["Ga", 0.8342, 0.1673, 0.003], ["N", 0.1635, 0.6609, 0.015], ["N", 0.3289, 0.9915, 0.0146], ["N", 0.1655, 0.1621, 0.0149], ["N", 0.3324, 0.5009, 0.0145], ["N", 0.4984, 0.836, 0.0138], ["N", 0.4996, 0.3327, 0.0123], ["N", 0.6601, 0.6672, 0.0137], ["N", 0.831, 0.9985, 0.0148], ["N", 0.6691, 0.1716, 0.0152], ["N", 0.8343, 0.501, 0.0134], ["N", 0.9961, 0.8307, 0.0138], ["N", 0.0009, 0.3323, 0.0154], ["Ga", 0.1662, 0.6659, 0.0572], ["Ga", 0.3326, 0.9986, 0.0569], ["Ga", 0.1666, 0.1655, 0.0571], ["Ga", 0.3338, 0.5005, 0.0571], ["Ga", 0.5, 0.834, 0.0567], ["Ga", 0.5002, 0.3332, 0.0559], ["Ga", 0.6654, 0.6668, 0.0566], ["Ga", 0.8331, 0.9995, 0.0572], ["Ga", 0.6669, 0.1677, 0.0573], ["Ga", 0.8336, 0.4997, 0.0564], ["Ga", 0.9998, 0.8332, 0.0567], ["Ga", 0.0003, 0.3338, 0.0575], ["N", 0.0, 0.5, 0.0709], ["N", 0.1667, 0.8333, 0.0709], ["N", 0.0, 0.0, 0.0709], ["N", 0.1667, 0.3333, 0.0709], ["N", 0.3333, 0.6667, 0.0709], ["N", 0.3333, 0.1667, 0.0709], ["N", 0.5, 0.5, 0.0709], ["N", 0.6667, 0.8333, 0.0709], ["N", 0.5, 0.0, 0.0709], ["N", 0.6667, 0.3333, 0.0709], ["N", 0.8333, 0.6667, 0.0709], ["N", 0.8333, 0.1667, 0.0709], ["Ga", 0.0, 0.5, 0.1137], ["Ga", 0.1667, 0.8333, 0.1137], ["Ga", 0.0, 0.0, 0.1137], ["Ga", 0.1667, 0.3333, 0.1137], ["Ga", 0.3333, 0.6667, 0.1137], ["Ga", 0.3333, 0.1667, 0.1137], ["Ga", 0.5, 0.5, 0.1137], ["Ga", 0.6667, 0.8333, 0.1137], ["Ga", 0.5, 0.0, 0.1137], ["Ga", 0.6667, 0.3333, 0.1137], ["Ga", 0.8333, 0.6667, 0.1137], ["Ga", 0.8333, 0.1667, 0.1137], ["N", 0.1667, 0.6667, 0.1277], ["N", 0.3333, 1.0, 0.1277], ["N", 0.1667, 0.1667, 0.1277], ["N", 0.3333, 0.5, 0.1277], ["N", 0.5, 0.8333, 0.1277], ["N", 0.5, 0.3333, 0.1277], ["N", 0.6667, 0.6667, 0.1277], ["N", 0.8333, 1.0, 0.1277], ["N", 0.6667, 0.1667, 0.1277], ["N", 0.8333, 0.5, 0.1277], ["N", 0.0, 0.8333, 0.1277], ["N", 1.0, 0.3333, 0.1277], ["Ga", 0.1667, 0.6667, 0.1705], ["Ga", 0.3333, 1.0, 0.1705], ["Ga", 0.1667, 0.1667, 0.1705], ["Ga", 0.3333, 0.5, 0.1705], ["Ga", 0.5, 0.8333, 0.1705], ["Ga", 0.5, 0.3333, 0.1705], ["Ga", 0.6667, 0.6667, 0.1705], ["Ga", 0.8333, 1.0, 0.1705], ["Ga", 0.6667, 0.1667, 0.1705], ["Ga", 0.8333, 0.5, 0.1705], ["Ga", 0.0, 0.8333, 0.1705], ["Ga", 1.0, 0.3333, 0.1705], ["N", 0.0, 0.5, 0.1846], ["N", 0.1667, 0.8333, 0.1846], ["N", 0.0, 0.0, 0.1846], ["N", 0.1667, 0.3333, 0.1846], ["N", 0.3333, 0.6667, 0.1846], ["N", 0.3333, 0.1667, 0.1846], ["N", 0.5, 0.5, 0.1846], ["N", 0.6667, 0.8333, 0.1846], ["N", 0.5, 0.0, 0.1846], ["N", 0.6667, 0.3333, 0.1846], ["N", 0.8333, 0.6667, 0.1846], ["N", 0.8333, 0.1667, 0.1846], ["Ga", 0.0, 0.5, 0.2274], ["Ga", 0.1667, 0.8333, 0.2274], ["Ga", 0.0, 0.0, 0.2274], ["Ga", 0.1667, 0.3333, 0.2274], ["Ga", 0.3333, 0.6667, 0.2274], ["Ga", 0.3333, 0.1667, 0.2274], ["Ga", 0.5, 0.5, 0.2274], ["Ga", 0.6667, 0.8333, 0.2274], ["Ga", 0.5, 0.0, 0.2274], ["Ga", 0.6667, 0.3333, 0.2274], ["Ga", 0.8333, 0.6667, 0.2274], ["Ga", 0.8333, 0.1667, 0.2274], ["N", 0.1667, 0.6667, 0.2414], ["N", 0.3333, 1.0, 0.2414], ["N", 0.1667, 0.1667, 0.2414], ["N", 0.3333, 0.5, 0.2414], ["N", 0.5, 0.8333, 0.2414], ["N", 0.5, 0.3333, 0.2414], ["N", 0.6667, 0.6667, 0.2414], ["N", 0.8333, 1.0, 0.2414], ["N", 0.6667, 0.1667, 0.2414], ["N", 0.8333, 0.5, 0.2414], ["N", 0.0, 0.8333, 0.2414], ["N", 1.0, 0.3333, 0.2414], ["H", 0.3333, 1.0, 0.2637], ["H", 0.1667, 0.1667, 0.2637], ["H", 0.3333, 0.5, 0.2637], ["H", 0.5, 0.8333, 0.2637], ["H", 0.6667, 0.6667, 0.2637], ["H", 0.6667, 0.1667, 0.2637], ["H", 0.8333, 0.5, 0.2637], ["H", 0.0, 0.8333, 0.2637], ["H", 1.0, 0.3333, 0.2637], ["O", 0.2012, 0.7618, 0.8276], ["O", 0.6199, 0.1657, 0.7076], ["O", 0.5799, 0.9981, 0.7566], ["O", 0.3579, 0.0812, 0.7525], ["Al", 0.6774, 0.6118, 0.8279], ["O", 0.7091, 0.7579, 0.8065], ["Al", 0.3082, 0.8391, 0.6774], ["O", 0.0252, 0.4763, 0.9596], ["O", 0.4522, 0.2892, 0.8546], ["O", 0.5863, 0.477, 0.8021], ["O", 0.767, 0.6635, 0.7591], ["O", 0.4893, 0.0469, 0.8198], ["Al", 0.1886, 0.9786, 0.8824], ["Al", 0.1262, 0.3943, 0.8255], ["O", 0.228, 0.216, 0.7576], ["Al", 0.3527, 0.3736, 0.6735], ["O", 0.3177, 0.2094, 0.6502], ["Al", 0.3833, 0.1267, 0.8323], ["O", 0.4733, 0.5112, 0.9587], ["O", 0.5951, 0.6059, 0.7123], ["O", 0.7097, 0.3423, 0.9586], ["O", 0.0169, 0.3079, 0.8752], ["O", 0.1071, 0.7566, 0.9619], ["O", 0.1534, 0.6539, 0.9033], ["Al", 0.424, 0.3885, 0.822], ["O", 0.3529, 0.2644, 0.7022], ["O", 0.404, 0.8917, 0.9224], ["Al", 0.3083, 0.4189, 0.9359], ["O", 0.4314, 0.4502, 0.7528], ["O", 0.8234, 0.8237, 0.7019], ["Al", 0.2106, 0.6717, 0.7314], ["Al", 0.0217, 0.314, 0.9426], ["O", 0.1772, 0.9378, 0.9195], ["O", 0.2651, 0.7996, 0.7628], ["Sn", 0.9676, 0.5889, 0.6818], ["Al", 0.6981, 0.1792, 0.9431], ["O", 0.3752, 0.8178, 0.7141], ["O", 0.8693, 0.0531, 0.8678], ["O", 0.2735, 0.5547, 0.748], ["O", 0.6502, 0.8612, 0.9589], ["O", 0.0174, 0.996, 0.6519], ["O", 0.5855, 0.3513, 0.7449], ["O", 0.6933, 0.0428, 0.916], ["O", 0.7354, 0.0264, 0.8123], ["O", 0.3514, 0.3398, 0.9096], ["Al", 0.6098, 0.5005, 0.7647], ["Al", 0.8839, 0.821, 0.7852], ["O", 0.5012, 0.6818, 0.9147], ["O", 0.294, 0.6781, 0.6574], ["Al", 0.3997, 0.9468, 0.7431], ["O", 0.3103, 0.1159, 0.9618], ["O", 0.0552, 0.8204, 0.867], ["O", 0.3452, 0.0025, 0.8651], ["O", 0.8362, 0.1341, 0.6559], ["Al", 0.1227, 0.4913, 0.8838], ["Sn", 0.9804, 0.8164, 0.9385], ["Al", 0.2375, 0.0816, 0.781], ["O", 0.326, 0.6894, 0.9603], ["O", 0.023, 0.4948, 0.6525], ["O", 0.5159, 0.4996, 0.6539], ["O", 0.8373, 0.0766, 0.7178], ["Al", 0.7832, 0.4484, 0.9257], ["Al", 0.1902, 0.5024, 0.6739], ["O", 0.4876, 0.1604, 0.9101], ["O", 0.5592, 0.74, 0.7486], ["Sn", 0.8702, 0.0014, 0.6782], ["Al", 0.0006, 0.3999, 0.7393], ["Al", 0.4299, 0.5832, 0.7279], ["Al", 0.5216, 0.1229, 0.6749], ["Al", 0.8728, 0.4681, 0.8337], ["O", 0.8065, 0.5824, 0.8425], ["O", 0.8148, 0.8284, 0.9176], ["O", 0.1686, 0.3209, 0.9627], ["Al", 0.8977, 0.0484, 0.8296], ["O", 0.7018, 0.8241, 0.6541], ["O", 0.2823, 0.4218, 0.8054], ["O", 0.8498, 0.6491, 0.654], ["O", 0.0626, 0.0753, 0.7034], ["O", 0.4503, 0.824, 0.8622], ["Al", 0.2513, 0.3925, 0.7665], ["O", 0.9736, 0.5064, 0.8666], ["O", 0.2417, 0.5261, 0.8539], ["O", 0.032, 0.4819, 0.812], ["O", 0.9537, 0.9648, 0.9611], ["O", 0.5314, 0.0619, 0.9619], ["O", 0.6379, 0.4612, 0.9103], ["Al", 0.4823, 0.7973, 0.9384], ["Al", 0.3814, 0.8671, 0.8297], ["Al", 0.0616, 0.8547, 0.8283], ["O", 0.4432, 0.7608, 0.8107], ["O", 0.9789, 0.7316, 0.7991], ["O", 0.0756, 0.4781, 0.7047], ["Al", 0.0419, 0.1608, 0.8824], ["O", 0.4778, 0.9672, 0.6554], ["O", 0.8461, 0.1756, 0.962], ["Al", 0.3946, 0.2577, 0.7386], ["O", 0.028, 0.2156, 0.8212], ["O", 0.5109, 0.5653, 0.8452], ["O", 0.8175, 0.2963, 0.741], ["O", 0.7945, 0.6554, 0.9604], ["Al", 0.7125, 0.1137, 0.7318], ["O", 0.1351, 0.7352, 0.7015], ["O", 0.8149, 0.9185, 0.7615], ["O", 0.056, 0.9637, 0.7675], ["O", 0.1976, 0.3654, 0.654], ["O", 0.9121, 0.6266, 0.9155], ["O", 0.9491, 0.9252, 0.821], ["O", 0.1723, 0.4494, 0.9197], ["Sn", 0.5095, 0.9997, 0.8869], ["Sn", 0.6188, 0.8587, 0.7849], ["Al", 0.6738, 0.1406, 0.8251], ["O", 0.2196, 0.9943, 0.8156], ["Al", 0.8289, 0.1791, 0.8878], ["O", 0.6781, 0.1383, 0.8647], ["Al", 0.1585, 0.6365, 0.9419], ["O", 0.8175, 0.3092, 0.9143], ["O", 0.1829, 0.8698, 0.6538], ["O", 0.791, 0.4966, 0.7025], ["Al", 0.4749, 0.3109, 0.8939], ["Sn", 0.1139, 0.666, 0.7902], ["O", 0.0581, 0.2933, 0.7558], ["O", 0.6088, 0.2706, 0.6537], ["Sn", 0.641, 0.6342, 0.9293], ["O", 0.3343, 0.5057, 0.695], ["Al", 0.7058, 0.3431, 0.7219], ["Al", 0.4185, 0.6571, 0.8454], ["Sn", 0.6899, 0.6535, 0.6744], ["Al", 0.0154, 0.6617, 0.8835], ["Sn", 0.1983, 0.0517, 0.6772], ["Al", 0.7225, 0.7605, 0.7347], ["O", 0.3713, 0.2289, 0.8029], ["O", 0.1581, 0.11, 0.8737], ["O", 0.0423, 0.5662, 0.7526], ["O", 0.7529, 0.3131, 0.8188], ["Al", 0.3716, 0.0367, 0.9383], ["O", 0.3503, 0.0217, 0.6931], ["Al", 0.8212, 0.9863, 0.9366], ["Sn", 0.009, 0.0917, 0.7447], ["O", 0.9646, 0.1524, 0.9188]]}, "structure_after_r2scan": {"lattice_angstrom": [[9.567, 5.524, 0.0], [-9.567, 5.524, 0.0], [0.0, 0.0, 45.687]], "sites_fractional": [["Ga", 0.0027, 0.4988, 0.6119], ["Ga", 0.1711, 0.8405, 0.6139], ["Ga", 0.0036, 0.0001, 0.6115], ["Ga", 0.1695, 0.3342, 0.6139], ["Ga", 0.3312, 0.6709, 0.6168], ["Ga", 0.3362, 0.1736, 0.6115], ["Ga", 0.504, 0.5011, 0.6128], ["Ga", 0.6718, 0.8334, 0.614], ["Ga", 0.5023, 0.9982, 0.6152], ["Ga", 0.6605, 0.3237, 0.616], ["Ga", 0.8409, 0.6647, 0.6126], ["Ga", 0.8364, 0.1629, 0.6159], ["N", 0.1686, 0.6717, 0.5998], ["N", 0.3393, 0.0058, 0.5998], ["N", 0.1667, 0.169, 0.5984], ["N", 0.3371, 0.5062, 0.6009], ["N", 0.5018, 0.8308, 0.6015], ["N", 0.5041, 0.3369, 0.5988], ["N", 0.6729, 0.6668, 0.6003], ["N", 0.8355, 0.9982, 0.5994], ["N", 0.6699, 0.1624, 0.6008], ["N", 0.8306, 0.4924, 0.6007], ["N", 0.0028, 0.8325, 0.5991], ["N", 0.0014, 0.3305, 0.6001], ["Ga", 0.1677, 0.6679, 0.5574], ["Ga", 0.3346, 0.0008, 0.5573], ["Ga", 0.1666, 0.1676, 0.5565], ["Ga", 0.3337, 0.5015, 0.5579], ["Ga", 0.4997, 0.8327, 0.5582], ["Ga", 0.5012, 0.334, 0.5569], ["Ga", 0.6675, 0.6669, 0.5573], ["Ga", 0.8333, 0.0003, 0.5572], ["Ga", 0.6672, 0.166, 0.5582], ["Ga", 0.832, 0.4979, 0.5576], ["Ga", 0.0007, 0.8332, 0.5568], ["Ga", 0.9998, 0.3318, 0.5575], ["N", 0.0, 0.5, 0.5433], ["N", 0.1667, 0.8333, 0.5433], ["N", 0.0, 0.0, 0.5433], ["N", 0.1667, 0.3333, 0.5433], ["N", 0.3333, 0.6667, 0.5433], ["N", 0.3333, 0.1667, 0.5433], ["N", 0.5, 0.5, 0.5433], ["N", 0.6667, 0.8333, 0.5433], ["N", 0.5, 0.0, 0.5433], ["N", 0.6667, 0.3333, 0.5433], ["N", 0.8333, 0.6667, 0.5433], ["N", 0.8333, 0.1667, 0.5433], ["Ga", 0.0, 0.5, 0.5004], ["Ga", 0.1667, 0.8333, 0.5004], ["Ga", 0.0, 0.0, 0.5004], ["Ga", 0.1667, 0.3333, 0.5004], ["Ga", 0.3333, 0.6667, 0.5004], ["Ga", 0.3333, 0.1667, 0.5004], ["Ga", 0.5, 0.5, 0.5004], ["Ga", 0.6667, 0.8333, 0.5004], ["Ga", 0.5, 0.0, 0.5004], ["Ga", 0.6667, 0.3333, 0.5004], ["Ga", 0.8333, 0.6667, 0.5004], ["Ga", 0.8333, 0.1667, 0.5004], ["N", 0.1667, 0.6667, 0.4864], ["N", 0.3333, 1.0, 0.4864], ["N", 0.1667, 0.1667, 0.4864], ["N", 0.3333, 0.5, 0.4864], ["N", 0.5, 0.8333, 0.4864], ["N", 0.5, 0.3333, 0.4864], ["N", 0.6667, 0.6667, 0.4864], ["N", 0.8333, 1.0, 0.4864], ["N", 0.6667, 0.1667, 0.4864], ["N", 0.8333, 0.5, 0.4864], ["N", 0.0, 0.8333, 0.4864], ["N", 1.0, 0.3333, 0.4864], ["Ga", 0.1667, 0.6667, 0.4436], ["Ga", 0.3333, 1.0, 0.4436], ["Ga", 0.1667, 0.1667, 0.4436], ["Ga", 0.3333, 0.5, 0.4436], ["Ga", 0.5, 0.8333, 0.4436], ["Ga", 0.5, 0.3333, 0.4436], ["Ga", 0.6667, 0.6667, 0.4436], ["Ga", 0.8333, 1.0, 0.4436], ["Ga", 0.6667, 0.1667, 0.4436], ["Ga", 0.8333, 0.5, 0.4436], ["Ga", 0.0, 0.8333, 0.4436], ["Ga", 1.0, 0.3333, 0.4436], ["N", 0.0, 0.5, 0.4296], ["N", 0.1667, 0.8333, 0.4296], ["N", 0.0, 0.0, 0.4296], ["N", 0.1667, 0.3333, 0.4296], ["N", 0.3333, 0.6667, 0.4296], ["N", 0.3333, 0.1667, 0.4296], ["N", 0.5, 0.5, 0.4296], ["N", 0.6667, 0.8333, 0.4296], ["N", 0.5, 0.0, 0.4296], ["N", 0.6667, 0.3333, 0.4296], ["N", 0.8333, 0.6667, 0.4296], ["N", 0.8333, 0.1667, 0.4296], ["Ga", 0.0, 0.5, 0.3867], ["Ga", 0.1667, 0.8333, 0.3867], ["Ga", 0.0, 0.0, 0.3867], ["Ga", 0.1667, 0.3333, 0.3867], ["Ga", 0.3333, 0.6667, 0.3867], ["Ga", 0.3333, 0.1667, 0.3867], ["Ga", 0.5, 0.5, 0.3867], ["Ga", 0.6667, 0.8333, 0.3867], ["Ga", 0.5, 0.0, 0.3867], ["Ga", 0.6667, 0.3333, 0.3867], ["Ga", 0.8333, 0.6667, 0.3867], ["Ga", 0.8333, 0.1667, 0.3867], ["N", 0.1667, 0.6667, 0.3727], ["N", 0.3333, 1.0, 0.3727], ["N", 0.1667, 0.1667, 0.3727], ["N", 0.3333, 0.5, 0.3727], ["N", 0.5, 0.8333, 0.3727], ["N", 0.5, 0.3333, 0.3727], ["N", 0.6667, 0.6667, 0.3727], ["N", 0.8333, 1.0, 0.3727], ["N", 0.6667, 0.1667, 0.3727], ["N", 0.8333, 0.5, 0.3727], ["N", 0.0, 0.8333, 0.3727], ["N", 1.0, 0.3333, 0.3727], ["H", 0.3333, 1.0, 0.3504], ["H", 0.1667, 0.1667, 0.3504], ["H", 0.3333, 0.5, 0.3504], ["H", 0.5, 0.8333, 0.3504], ["H", 0.6667, 0.6667, 0.3504], ["H", 0.6667, 0.1667, 0.3504], ["H", 0.8333, 0.5, 0.3504], ["H", 0.0, 0.8333, 0.3504], ["H", 1.0, 0.3333, 0.3504], ["Ga", 0.9987, 0.4967, 0.9998], ["Ga", 0.1599, 0.8252, 0.0002], ["Ga", 0.9975, 0.0004, 0.0005], ["Ga", 0.1672, 0.3314, 0.0026], ["Ga", 0.3311, 0.6691, 0.001], ["Ga", 0.3285, 0.1597, 0.9994], ["Ga", 0.4944, 0.5007, 0.9989], ["Ga", 0.6639, 0.8386, 0.9996], ["Ga", 0.5017, 0.0091, 0.0007], ["Ga", 0.668, 0.3368, 0.9986], ["Ga", 0.8247, 0.6649, 0.0006], ["Ga", 0.8335, 0.1687, 0.0029], ["N", 0.1632, 0.6622, 0.0148], ["N", 0.3283, 0.9921, 0.0145], ["N", 0.1647, 0.1634, 0.0148], ["N", 0.3322, 0.5027, 0.0144], ["N", 0.4982, 0.8377, 0.0136], ["N", 0.4984, 0.3339, 0.0121], ["N", 0.6597, 0.6686, 0.0136], ["N", 0.8305, 1.0, 0.0147], ["N", 0.6685, 0.173, 0.0151], ["N", 0.8339, 0.5023, 0.0134], ["N", 0.9955, 0.8313, 0.0137], ["N", 0.0006, 0.3335, 0.0153], ["Ga", 0.1661, 0.6661, 0.057], ["Ga", 0.3325, 0.9985, 0.0568], ["Ga", 0.1665, 0.1657, 0.0571], ["Ga", 0.3337, 0.5008, 0.057], ["Ga", 0.4999, 0.8343, 0.0566], ["Ga", 0.5, 0.3334, 0.0558], ["Ga", 0.6654, 0.667, 0.0565], ["Ga", 0.8329, 0.9996, 0.0572], ["Ga", 0.6667, 0.1678, 0.0573], ["Ga", 0.8336, 0.5, 0.0564], ["Ga", 0.9997, 0.8331, 0.0566], ["Ga", 0.0003, 0.3339, 0.0575], ["N", 0.0, 0.5, 0.0709], ["N", 0.1667, 0.8333, 0.0709], ["N", 0.0, 0.0, 0.0709], ["N", 0.1667, 0.3333, 0.0709], ["N", 0.3333, 0.6667, 0.0709], ["N", 0.3333, 0.1667, 0.0709], ["N", 0.5, 0.5, 0.0709], ["N", 0.6667, 0.8333, 0.0709], ["N", 0.5, 0.0, 0.0709], ["N", 0.6667, 0.3333, 0.0709], ["N", 0.8333, 0.6667, 0.0709], ["N", 0.8333, 0.1667, 0.0709], ["Ga", 0.0, 0.5, 0.1137], ["Ga", 0.1667, 0.8333, 0.1137], ["Ga", 0.0, 0.0, 0.1137], ["Ga", 0.1667, 0.3333, 0.1137], ["Ga", 0.3333, 0.6667, 0.1137], ["Ga", 0.3333, 0.1667, 0.1137], ["Ga", 0.5, 0.5, 0.1137], ["Ga", 0.6667, 0.8333, 0.1137], ["Ga", 0.5, 0.0, 0.1137], ["Ga", 0.6667, 0.3333, 0.1137], ["Ga", 0.8333, 0.6667, 0.1137], ["Ga", 0.8333, 0.1667, 0.1137], ["N", 0.1667, 0.6667, 0.1277], ["N", 0.3333, 1.0, 0.1277], ["N", 0.1667, 0.1667, 0.1277], ["N", 0.3333, 0.5, 0.1277], ["N", 0.5, 0.8333, 0.1277], ["N", 0.5, 0.3333, 0.1277], ["N", 0.6667, 0.6667, 0.1277], ["N", 0.8333, 1.0, 0.1277], ["N", 0.6667, 0.1667, 0.1277], ["N", 0.8333, 0.5, 0.1277], ["N", 0.0, 0.8333, 0.1277], ["N", 1.0, 0.3333, 0.1277], ["Ga", 0.1667, 0.6667, 0.1705], ["Ga", 0.3333, 1.0, 0.1705], ["Ga", 0.1667, 0.1667, 0.1705], ["Ga", 0.3333, 0.5, 0.1705], ["Ga", 0.5, 0.8333, 0.1705], ["Ga", 0.5, 0.3333, 0.1705], ["Ga", 0.6667, 0.6667, 0.1705], ["Ga", 0.8333, 1.0, 0.1705], ["Ga", 0.6667, 0.1667, 0.1705], ["Ga", 0.8333, 0.5, 0.1705], ["Ga", 0.0, 0.8333, 0.1705], ["Ga", 1.0, 0.3333, 0.1705], ["N", 0.0, 0.5, 0.1846], ["N", 0.1667, 0.8333, 0.1846], ["N", 0.0, 0.0, 0.1846], ["N", 0.1667, 0.3333, 0.1846], ["N", 0.3333, 0.6667, 0.1846], ["N", 0.3333, 0.1667, 0.1846], ["N", 0.5, 0.5, 0.1846], ["N", 0.6667, 0.8333, 0.1846], ["N", 0.5, 0.0, 0.1846], ["N", 0.6667, 0.3333, 0.1846], ["N", 0.8333, 0.6667, 0.1846], ["N", 0.8333, 0.1667, 0.1846], ["Ga", 0.0, 0.5, 0.2274], ["Ga", 0.1667, 0.8333, 0.2274], ["Ga", 0.0, 0.0, 0.2274], ["Ga", 0.1667, 0.3333, 0.2274], ["Ga", 0.3333, 0.6667, 0.2274], ["Ga", 0.3333, 0.1667, 0.2274], ["Ga", 0.5, 0.5, 0.2274], ["Ga", 0.6667, 0.8333, 0.2274], ["Ga", 0.5, 0.0, 0.2274], ["Ga", 0.6667, 0.3333, 0.2274], ["Ga", 0.8333, 0.6667, 0.2274], ["Ga", 0.8333, 0.1667, 0.2274], ["N", 0.1667, 0.6667, 0.2414], ["N", 0.3333, 1.0, 0.2414], ["N", 0.1667, 0.1667, 0.2414], ["N", 0.3333, 0.5, 0.2414], ["N", 0.5, 0.8333, 0.2414], ["N", 0.5, 0.3333, 0.2414], ["N", 0.6667, 0.6667, 0.2414], ["N", 0.8333, 1.0, 0.2414], ["N", 0.6667, 0.1667, 0.2414], ["N", 0.8333, 0.5, 0.2414], ["N", 0.0, 0.8333, 0.2414], ["N", 1.0, 0.3333, 0.2414], ["H", 0.3333, 1.0, 0.2637], ["H", 0.1667, 0.1667, 0.2637], ["H", 0.3333, 0.5, 0.2637], ["H", 0.5, 0.8333, 0.2637], ["H", 0.6667, 0.6667, 0.2637], ["H", 0.6667, 0.1667, 0.2637], ["H", 0.8333, 0.5, 0.2637], ["H", 0.0, 0.8333, 0.2637], ["H", 1.0, 0.3333, 0.2637], ["O", 0.2001, 0.7699, 0.8266], ["O", 0.6197, 0.1725, 0.7081], ["O", 0.5814, 0.0079, 0.7566], ["O", 0.3595, 0.0924, 0.7525], ["Al", 0.6749, 0.6203, 0.8275], ["O", 0.7076, 0.7662, 0.8058], ["Al", 0.3109, 0.8434, 0.6771], ["O", 0.0225, 0.4761, 0.9595], ["O", 0.4493, 0.2965, 0.8545], ["O", 0.5839, 0.4853, 0.8018], ["O", 0.7671, 0.6726, 0.7586], ["O", 0.486, 0.0556, 0.8192], ["Al", 0.1845, 0.984, 0.8824], ["Al", 0.1266, 0.4075, 0.824], ["O", 0.2282, 0.2254, 0.7569], ["Al", 0.3551, 0.3792, 0.6734], ["O", 0.32, 0.2118, 0.6501], ["Al", 0.3791, 0.1346, 0.8323], ["O", 0.4725, 0.5172, 0.9584], ["O", 0.5966, 0.6162, 0.7118], ["O", 0.7061, 0.3458, 0.9586], ["O", 0.0103, 0.3128, 0.8777], ["O", 0.1051, 0.756, 0.9614], ["O", 0.1476, 0.6573, 0.9029], ["Al", 0.4219, 0.3974, 0.8219], ["O", 0.3575, 0.272, 0.7019], ["O", 0.4018, 0.8963, 0.922], ["Al", 0.3071, 0.4258, 0.9361], ["O", 0.4314, 0.459, 0.7521], ["O", 0.8261, 0.8317, 0.702], ["Al", 0.2192, 0.6877, 0.7319], ["Al", 0.0213, 0.3158, 0.9429], ["O", 0.173, 0.9398, 0.9192], ["O", 0.2673, 0.8135, 0.7625], ["Sn", 0.9684, 0.5857, 0.682], ["Al", 0.6966, 0.1839, 0.9431], ["O", 0.3807, 0.8291, 0.7141], ["O", 0.8657, 0.0609, 0.8679], ["O", 0.2746, 0.5648, 0.7469], ["O", 0.6493, 0.8653, 0.9586], ["O", 0.0192, 0.0001, 0.6518], ["O", 0.5861, 0.3609, 0.7449], ["O", 0.6914, 0.0493, 0.9155], ["O", 0.7338, 0.0359, 0.812], ["O", 0.3481, 0.3477, 0.9093], ["Al", 0.6101, 0.5104, 0.7644], ["Al", 0.8829, 0.8319, 0.7848], ["O", 0.5014, 0.6891, 0.914], ["O", 0.2954, 0.6812, 0.6573], ["Al", 0.4034, 0.9608, 0.7426], ["O", 0.3009, 0.1105, 0.9621], ["O", 0.0526, 0.8262, 0.8663], ["O", 0.3409, 0.0091, 0.8646], ["O", 0.8398, 0.1385, 0.6554], ["Al", 0.1187, 0.4963, 0.8837], ["Sn", 0.9787, 0.8179, 0.9385], ["Al", 0.2367, 0.0906, 0.7806], ["O", 0.3258, 0.6932, 0.9599], ["O", 0.025, 0.4981, 0.6516], ["O", 0.5188, 0.5042, 0.6541], ["O", 0.8399, 0.0867, 0.7173], ["Al", 0.7769, 0.452, 0.9257], ["Al", 0.1888, 0.5036, 0.6738], ["O", 0.4791, 0.1644, 0.9098], ["O", 0.5593, 0.7485, 0.7484], ["Sn", 0.8727, 0.007, 0.6779], ["Al", 0.0014, 0.4092, 0.739], ["Al", 0.4316, 0.5923, 0.7272], ["Al", 0.522, 0.1289, 0.675], ["Al", 0.8712, 0.4768, 0.8328], ["O", 0.8042, 0.5904, 0.8416], ["O", 0.8133, 0.8321, 0.9174], ["O", 0.1689, 0.3249, 0.9626], ["Al", 0.8962, 0.06, 0.8296], ["O", 0.7055, 0.8274, 0.654], ["O", 0.2815, 0.4323, 0.8044], ["O", 0.8548, 0.6541, 0.6542], ["O", 0.0653, 0.0833, 0.7031], ["O", 0.4475, 0.8322, 0.8616], ["Al", 0.252, 0.4019, 0.7656], ["O", 0.9724, 0.5132, 0.8653], ["O", 0.2372, 0.5321, 0.8534], ["O", 0.0308, 0.4925, 0.8104], ["O", 0.951, 0.9652, 0.9612], ["O", 0.5292, 0.0665, 0.9616], ["O", 0.6329, 0.4659, 0.9101], ["Al", 0.4813, 0.8028, 0.938], ["Al", 0.3791, 0.8756, 0.8291], ["Al", 0.0578, 0.8648, 0.8281], ["O", 0.4419, 0.7696, 0.8103], ["O", 0.9776, 0.743, 0.7984], ["O", 0.0629, 0.4682, 0.7032], ["Al", 0.0372, 0.1661, 0.8833], ["O", 0.4788, 0.9729, 0.6556], ["O", 0.8437, 0.1789, 0.9619], ["Al", 0.3958, 0.2674, 0.7386], ["O", 0.0249, 0.2289, 0.8221], ["O", 0.5074, 0.5734, 0.8445], ["O", 0.818, 0.3056, 0.7414], ["O", 0.792, 0.6574, 0.9601], ["Al", 0.7157, 0.1233, 0.7321], ["O", 0.1396, 0.7339, 0.7006], ["O", 0.8143, 0.9281, 0.7611], ["O", 0.0561, 0.9726, 0.7665], ["O", 0.1999, 0.3686, 0.6537], ["O", 0.9062, 0.6293, 0.9147], ["O", 0.9476, 0.9375, 0.8202], ["O", 0.1727, 0.4596, 0.9203], ["Sn", 0.5045, 0.0064, 0.8866], ["Sn", 0.6179, 0.8676, 0.7847], ["Al", 0.6702, 0.1489, 0.8246], ["O", 0.2164, 0.0025, 0.8151], ["Al", 0.8222, 0.1856, 0.8875], ["O", 0.6725, 0.1442, 0.8641], ["Al", 0.1567, 0.634, 0.9413], ["O", 0.8079, 0.3127, 0.9137], ["O", 0.1873, 0.8766, 0.6537], ["O", 0.7904, 0.5028, 0.7023], ["Al", 0.4701, 0.3166, 0.8938], ["Sn", 0.1123, 0.678, 0.7894], ["O", 0.0599, 0.3035, 0.7554], ["O", 0.6132, 0.2757, 0.6538], ["Sn", 0.6394, 0.6404, 0.9291], ["O", 0.3335, 0.5096, 0.695], ["Al", 0.7052, 0.3502, 0.7222], ["Al", 0.4147, 0.6651, 0.8451], ["Sn", 0.695, 0.6581, 0.6745], ["Al", 0.0107, 0.6663, 0.8829], ["Sn", 0.1994, 0.0556, 0.6771], ["Al", 0.7228, 0.7701, 0.7344], ["O", 0.3677, 0.2376, 0.8029], ["O", 0.1521, 0.1142, 0.8737], ["O", 0.047, 0.5785, 0.7513], ["O", 0.7525, 0.3212, 0.818], ["Al", 0.3687, 0.0396, 0.9383], ["O", 0.3508, 0.0264, 0.6936], ["Al", 0.8208, 0.99, 0.9368], ["Sn", 0.0103, 0.1017, 0.7441], ["O", 0.9652, 0.1539, 0.9199]]}, "definitions": "The barrier for holes is the channel's valence edge less the insulator's, and that for electrons is the insulator's conduction edge less the channel's. By our own rule, the glass's valence edge passes over one filled level for every 20 anions, which in oxides usually puts it 0.2 to 0.7 eV under the highest, and with nitrogen can put it further. Its conduction edge passes over up to as many empty levels that are spread over fewer than ten atoms.", "run_times": ["r²SCAN and HSE06 on the channel's crystal (4 atoms): 11 s on 16 vCPUs (Intel Xeon).", "melt, quench and vibrations of the glass with PET-MAD, 6 runs (117 atoms): 1,785 to 2,084 s each on 4 vCPUs (AMD EPYC, Intel Xeon).", "r²SCAN relaxation of the glass in the DFT code, 6 runs (117 atoms): 78 to 272 s each on 16 vCPUs (AMD EPYC).", "levels of the glass in the DFT code, once with HSE06 and twice with dielectric-dependent PBE0, 6 runs (117 atoms): 164 to 583 s each on 16 vCPUs (AMD EPYC, Intel Xeon).", "melt and quench of the insulator on the channel with PET-MAD, 10 runs (307 atoms): 689 to 3,049 s each on 16 vCPUs (AMD EPYC, Intel Xeon).", "r²SCAN relaxation of the stack in the DFT code, 10 runs (397 atoms): 289 to 475 s each on 16 vCPUs (AMD EPYC, Intel Xeon)."]}